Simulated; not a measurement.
{"formula": "CoPSe", "space_group": "Pca2_1", "property": "Bader charges", "method": {"name": "r²SCAN, with Bader's analysis of the density", "program": "our DFT code", "known_error": "In our tests on over 100 crystals, our DFT code's and VASP's mean charges of an element differed by 0.01 e in the median, and by about 0.3 e at most, in perchlorates, where our DFT code's match a calculation with all the electrons."}, "notes": ["A Bader charge is not an oxidation state: in a salt it's usually smaller, and in an alloy it also counts how the atoms share the space.", "Our own script averages the atoms' charges, and gives any maximum of the density on a bond between two like atoms of a non-metal or metalloid to those atoms."], "structure": {"cell": {"a": 5.578, "b": 5.615, "c": 5.566}, "sites": [["Co", "4a", 0.0127, 0.2337, 0], ["P", "4a", 0.12, 0.1228, 0.3755], ["Se", "4a", 0.1176, 0.6371, 0.1126]], "relaxed_in": "r²SCAN", "starting_structure": "a calculated one from the Alexandria database"}, "values": {"mean_charges_e": {"Co": 0.38, "P": -0.02, "Se": -0.35}, "mean_basin_volumes_Å3": {"Co": 10.3, "P": 15.1, "Se": 18.2}}, "ground_state": {"method": "r²SCAN", "program": "our DFT code", "energy_above_hull_meV_per_atom": 22, "magnetic_order": "none"}, "notes_on_the_results": {"notes": ["The remaining notes are on the crystal's structure and ground state.", "The crystal lies 22 meV per atom above another structure of this formula, one from the Materials Project in space group Pbca.", "At its size, the gap in r²SCAN is typically 20 to 40% too narrow, by our tests, and can be under half the real one."]}, "run_times": {"this_property": ["Our DFT code, r²SCAN single point with Bader charges (12 atoms, 250 k-points): 46 s on 4 vCPUs (AMD EPYC)."]}}